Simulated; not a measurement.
{"formula": "CaZr2Rh3", "space_group": "P4/mmm", "property": "relaxed structure and formation energy", "method": {"name": "r²SCAN", "program": "dft", "known_error": "On alloys and other crystals with few anions or none in our tests, it missed measured formation enthalpies by 0.05 eV per atom and volumes by 1.5% on average. Its competing phases and elements may have used any of our builds. Put on one zero, their energies agreed within 0.13 meV per atom in nine of ten, but about one magnetic run in fifty ended in another state."}, "notes": ["A learned potential took the relaxation's first steps, and DFT finished it. No distortion of lower symmetry was looked for, except any that an order of spins or orbitals brings, so the crystal may be unstable against one.", "The hull is built from a list of measured and predicted phases of these elements, in the same method. Most of those were relaxed by a learned potential and then loosely by DFT, which in a few left the potential's cell as it was.", "In our tests the cohesive energies of 22 transition metals missed by 0.4 eV per atom on average, and a compound carries its elements' errors in proportion.", "The states at the Fermi level are averaged over about 0.1 eV.", "A label such as Rh1 counts that element's sites, in the structure's order.", "The formation energy is relative to fcc Ca, ω-Zr (lower in r²SCAN than its usual form) and fcc Rh.", "Our list of phases has no other structure of this formula, so none was compared."], "structure": {"cell": {"a": 3.28, "c": 10.456}, "sites": [["Ca", "1a", 0, 0, 0], ["Zr", "2g", 0, 0, 0.3374], ["Rh", "1d", 0.5, 0.5, 0.5], ["Rh", "2h", 0.5, 0.5, 0.2031]], "relaxed_in": "r²SCAN", "before_relaxation": {"source": "a calculated one from the Alexandria database", "space_group": "P4/mmm", "cell": {"a": 3.347, "c": 10.182}, "sites": [["Ca", "1a", 0, 0, 0], ["Zr", "2g", 0, 0, 0.3358], ["Rh", "1d", 0.5, 0.5, 0.5], ["Rh", "2h", 0.5, 0.5, 0.1987]]}}, "values": {"formation_energy_eV_per_atom": -0.772, "energy_above_hull_meV_per_atom": 1, "cohesive_energy_eV_per_atom": 5.74, "band_gap_eV": 0.0, "states_at_fermi_level_per_eV_per_atom": 0.52, "unenhanced_sommerfeld_coefficient_mJ_per_K2_per_mol_of_atoms": 1.21, "density_g_per_cm3": 7.84, "volume_Å3_per_atom": 18.75, "magnetic_order": "none", "dimensions_of_bonding": 3, "is_polar": false, "nearest_neighbours_Å": {"Zr–Rh": 2.71, "Ca–Rh": 3.14}, "neighbours": {"Ca": "8 Rh at 3.14 Å, 4 Ca at 3.28 Å and 2 Zr at 3.53 Å", "Zr": "8 Rh (4 at 2.71 and 4 at 2.88 Å), 5 Zr (4 at 3.28 and 1 at 3.40 Å) and 1 Ca at 3.53 Å", "Rh1": "8 Zr at 2.88 Å and 6 Rh (2 at 3.10 and 4 at 3.28 Å)", "Rh2": "4 Zr at 2.71 Å, 5 Rh (1 at 3.10 and 4 at 3.28 Å) and 4 Ca at 3.14 Å"}, "lowest_mixture_of_other_formulas": [{"formula": "CaZrRh2", "space_group": "P4/mmm", "share_of_atoms": 0.667, "formation_energy_eV_per_atom": -0.724, "structure_is_from": "Alexandria"}, {"formula": "ZrRh", "space_group": "Pnma", "share_of_atoms": 0.333, "formation_energy_eV_per_atom": -0.871, "structure_is_from": "the Materials Project"}], "energy_above_that_mixture_meV_per_atom": 1}, "notes_on_the_results": {"notes": ["The relaxed crystal is itself among the listed phases, one from Alexandria.", "No lower state came from starting with parallel or opposed spins."]}, "run_times": {"relaxation_and_ground_state": ["The learned potential PET-MAD, first guess at the structure, which DFT may not use (6 atoms): 20 s on 4 vCPUs (AMD EPYC).", "r²SCAN single point, 11 runs: from 4 s (6 atoms, 288 k-points, light settings) to 14 s (12 atoms, 144 k-points, spin-polarised, light settings) on 4 vCPUs, summing to 1.9 min.", "r²SCAN relaxation (6 atoms, 324 k-points, 5 steps): 6 s on 16 vCPUs (AMD EPYC).", "r²SCAN relaxation (6 atoms, 768 k-points, 5 steps): 12 s on 4 vCPUs (AMD EPYC 9R45).", "r²SCAN single point with band energies (6 atoms, 392 k-points, bands at 196 k-points): 13 s on 4 vCPUs (AMD EPYC).", "Together these used 12 vCPU-minutes."]}}